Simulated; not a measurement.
{"formula": "Sr2CuNpO6", "space_group": "C2/m", "property": "magnetic ground state among collinear orders", "method": {"name": "r²SCAN+U (U = 3 eV on Cu)", "program": "dft", "known_error": "It can choose the wrong order, or give one to a crystal that really has none, and on three antiferromagnets of divalent Cu in our tests, r²SCAN with a U made the strongest coupling 1.3 to 1.9 times the measured one."}, "notes": ["The moments are spins alone, and a site's is that within a sphere whose radius is about 0.4 of its atom's shortest bond.", "A label such as O1 counts that element's sites, in the structure's order.", "The values with spin–orbit coupling rest on a further run, with no atom moved and the spins started along c. All the others leave it out. A small change in an actinide's spin doesn't show that the coupling matters little.", "A partly filled 5f shell has several states in r²SCAN, and a calculation can end in one that is up to 0.1 eV per atom above the lowest, with another gap and another ranking of the magnetic orders.", "The moments on neptunium are the spins alone, without the orbital moment, which opposes the spin and is usually as large or larger. The real moments on neptunium, and their order, may be quite different, or they may vanish.", "r²SCAN puts the filled 5f levels of neptunium too high and the empty ones too low, so the real gap may be much wider than r²SCAN's, as it was by 1.5 to 2 eV in our tests of three dioxides.", "With spin–orbit coupling a gap in r²SCAN+U is usually too narrow, so it needn't be nearer the real one than the gap without."], "caution": "Some of these results are doubtful; see the notes after them.", "structure": {"cell": {"a": 10.209, "b": 5.606, "c": 5.691, "beta": 122.01}, "sites": [["Sr", "4i", 0.2552, 0, 0.777], ["Cu", "2a", 0, 0, 0], ["Np", "2d", 0, 0.5, 0.5], ["O", "4i", 0.2765, 0, 0.3617], ["O", "8j", 0.0458, 0.2434, 0.803]], "relaxed_in": "r²SCAN+U (U = 3 eV on Cu)", "starting_structure": "a calculated one from the Alexandria database"}, "values": {"magnetic_order": "antiferromagnetic", "kind_of_order_is_decided_in_this_method": true, "net_moment_μB_per_formula_unit": 0.0, "site_moments_μB": {"Cu": [0.67, -0.67], "Np": [1.05, -1.05], "O1": [0.04, -0.04]}, "with_spin_orbit": {"sizes_of_spin_moments_μB": {"Cu": 0.67, "Np": 0.98}}, "without_it_on_the_same_k_points": {"sizes_of_spin_moments_μB": {"Cu": 0.67, "Np": 1.05}}, "list_of_orders": [{"order": "the ground state's order (spins opposed in none of the Cu–Np pairs at 3.99 Å, all at 4.33 Å and none of the Cu–Cu pairs at 5.61 Å)", "energy_meV_per_magnetic_atom": -2.0}, {"order": "parallel spins", "energy_meV_per_magnetic_atom": 0}, {"order": "spins opposed in half of the Cu–Np pairs at 3.99 Å, all at 4.33 Å and all of the Cu–Cu pairs at 5.61 Å", "energy_meV_per_magnetic_atom": 18.5}, {"order": "Cu opposed to Np (spins opposed in all of the Cu–Np pairs at 3.99 Å, all at 4.33 Å and none of the Cu–Cu pairs at 5.61 Å)", "energy_meV_per_magnetic_atom": 44}]}, "ground_state": {"method": "r²SCAN+U", "program": "dft", "energy_above_hull_meV_per_atom": 29}, "notes_on_the_results": {"notes": ["By their coarse meshes of k-points, the list's energies can be several meV off.", "Spins are parallel out to 3.99 Å, and opposed in all of the Cu–Np pairs at 4.33 Å and in none of the Cu–Cu pairs at 5.61 Å. The spins form alternating (100) layers, 4.3 Å apart. The pairs that O bridges at over 140° are Cu–O–Np at 3.99 Å (157°), all parallel; and Cu–O–Np at 4.33 Å (154°), all opposed.", "This is the lowest state found from ten collinear starts. The list's distances and energies, per Cu or Np atom, are from rougher runs with fewer k-points, on the structure relaxed from parallel spins. With the full k-points, and relaxed only where that promised a gain, this state lies 2.1 meV per Cu or Np atom below parallel spins. Relaxing this order promised next to no gain, so its structure is the one to which the parallel start relaxed. The list leaves out further states, from +20 up.", "The electrons with a U may settle in several states, and this is the lowest that a search found in this cell."]}}